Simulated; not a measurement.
{"formula": "Pb4ZrSb3O13", "space_group": "R3m", "property": "electric field gradients and quadrupole couplings", "method": {"name": "r²SCAN", "program": "dft", "known_error": "In our tests on 74 crystals, 83 quadrupole couplings of various elements lay typically 10% from the measured ones, and within 25% four times in five, though small ones can be far off."}, "notes": ["The gradients are for atoms at rest. Vzz is the tensor's principal value of largest size. A coupling is the size of eQVzz/h, for the isotope's tabulated quadrupole moment Q (Stone, IAEA, INDC(NDS)-0833, 2021). A site's number counts its element's sites in the structure's order.", "Spin–orbit coupling is left out, which can move the gradients at and beside Pb and Sb. In our tests it moved some heavy elements' by next to nothing, and Bi's in Bi₂Se₃ by over half.", "We haven't compared a gradient at Pb1 and Pb2 with measurement, so the known error doesn't cover it."], "values": {"sites": {"Pb1": {"Vzz_1e21_V_per_m2": -43.1, "asymmetry": 0.0}, "Pb2": {"Vzz_1e21_V_per_m2": -43.7, "asymmetry": 0.05}, "Zr": {"Vzz_1e21_V_per_m2": -0.18, "asymmetry": 0.0, "isotope": "91Zr", "quadrupole_coupling_size_MHz": 0.776, "highest_NQR_line_MHz": 0.233}, "Sb": {"Vzz_1e21_V_per_m2": -7.65, "asymmetry": 0.25, "Vzz_axis": "towards a neighbouring O", "isotope": "121Sb", "quadrupole_coupling_size_MHz": 100, "highest_NQR_line_MHz": 29.8}, "O1": {"Vzz_1e21_V_per_m2": 0.03}, "O2": {"Vzz_1e21_V_per_m2": 10.3, "asymmetry": 0.53, "isotope": "17O", "quadrupole_coupling_size_MHz": 6.4, "highest_NQR_line_MHz": 1.83}, "O3": {"Vzz_1e21_V_per_m2": 7.63, "asymmetry": 0.07, "isotope": "17O", "quadrupole_coupling_size_MHz": 4.72, "highest_NQR_line_MHz": 1.42}, "O4": {"Vzz_1e21_V_per_m2": 7.83, "asymmetry": 0.0, "isotope": "17O", "quadrupole_coupling_size_MHz": 4.85, "highest_NQR_line_MHz": 1.45}, "O5": {"Vzz_1e21_V_per_m2": 10.7, "asymmetry": 0.43, "isotope": "17O", "quadrupole_coupling_size_MHz": 6.6, "highest_NQR_line_MHz": 1.91}}}, "structure": {"cell": {"a": 7.532, "c": 18.566}, "sites": [["Pb", "3a", 0, 0, 0], ["Pb", "9b", 0.1657, 0.8343, 0.8354], ["Zr", "3a", 0, 0, 0.5017], ["Sb", "9b", 0.1665, 0.8335, 0.3353], ["O", "3a", 0, 0, 0.1256], ["O", "9b", 0.1302, 0.8698, 0.6896], ["O", "9b", 0.1333, 0.8667, 0.4393], ["O", "9b", 0.1987, 0.8013, 0.2309], ["O", "9b", 0.2042, 0.7958, 0.9818]], "relaxed_in": "r²SCAN", "starting_structure": "a guess, made by putting other elements into another crystal's structure, and relaxing or resizing it with learned potentials"}, "ground_state": {"method": "r²SCAN", "program": "dft", "energy_above_hull_meV_per_atom": 17, "magnetic_order": "none"}, "notes_on_the_results": {"notes": ["By Löwdin's projections, Sb's p orbital along the axis of Vzz holds 0.59 electrons, and the two across it 0.58 each on average. These counts move charge from anions to cations, so they compare only between sites with like neighbours, and to about 0.03 electron. In our tests an imbalance of under 0.2 electron followed the gradient poorly.", "At Pb1, Pb2, Zr, O1, O2, O3, O4 and O5, a coarser mesh of k-points may change the gradient by up to a quarter, or by 0.04 × 10²¹ V/m² where it is small.", "At O1 the asymmetry comes out as 0.00, and 17O's coupling and highest NQR line as 0.022 and 0.006 MHz. Only Vzz is given as a value, and it shows only that the gradient is near zero, since in a metal so small a one may be mostly the k-mesh's noise.", "The remaining notes are on the crystal's structure and ground state.", "The ground state's Fermi level lies about 1.3 eV above a gap of about 2.1 eV, with 1 electron between them for every 21 atoms."]}, "run_times": {"this_property": ["r²SCAN single point with electric field gradients, 2 runs (21 atoms): 15 s (7×7×7 k-mesh) and 28 s (9×9×9 k-mesh) on 16 vCPUs (Intel Xeon).", "r²SCAN single point (21 atoms, 7×7×7 k-mesh): 34 s on 16 vCPUs (Intel Xeon).", "Together these used 21 vCPU-minutes."]}}